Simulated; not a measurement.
{"formula": "Ta4NbB6", "space_group": "Cmmm", "property": "relaxed structure and formation energy", "method": {"name": "r²SCAN", "program": "dft", "known_error": "On alloys and other crystals with few anions or none in our tests, it missed measured formation enthalpies by 0.05 eV per atom and volumes by 1.5% on average. Its competing phases and elements may have used one too. Put on one zero, their energies agreed within 0.13 meV per atom in nine of ten, but about one magnetic run in fifty ended in another state."}, "notes": ["A learned potential took the relaxation's first steps, and DFT finished it. No distortion of lower symmetry was looked for, except any that an order of spins or orbitals brings, so the crystal may be unstable against one.", "The values with spin–orbit coupling rest on a further run, with no atom moved. All the others leave it out.", "The hull is built from a list of measured and predicted phases of these elements, in the same method. Most of those were relaxed by a learned potential and then loosely by DFT, which in a few left the potential's cell as it was.", "In our tests the cohesive energies of 22 transition metals missed by 0.4 eV per atom on average, and a compound carries its elements' errors in proportion.", "The states at the Fermi level are averaged over about 0.1 eV.", "A label such as Ta1 counts that element's sites, in the structure's order.", "The formation energy is relative to bcc Ta, bcc Nb and α-rhombohedral B.", "Our list of phases has no other structure of this formula, so none was compared."], "values": {"formation_energy_eV_per_atom": -0.859, "energy_above_hull_meV_per_atom": 0, "cohesive_energy_eV_per_atom": 7.71, "band_gap_eV": 0.0, "states_at_fermi_level_per_eV_per_atom": 0.23, "unenhanced_sommerfeld_coefficient_mJ_per_K2_per_mol_of_atoms": 0.55, "density_g_per_cm3": 12.47, "volume_Å3_per_atom": 10.67, "magnetic_order": "none", "formation_energy_with_spin_orbit_eV_per_atom": -0.861, "band_gap_with_spin_orbit_eV": 0.0, "states_at_fermi_level_with_spin_orbit_per_eV_per_atom": 0.23, "dimensions_of_bonding": 3, "is_polar": false, "nearest_neighbours_Å": {"B–B": 1.81, "Ta–B": 2.36, "Nb–B": 2.45}, "neighbours": {"Ta1": "7 B (2 at 2.36, 4 at 2.39 and 1 at 2.54 Å), 8 Ta (4 at 2.91, 2 at 3.14 and 2 at 3.29 Å) and 2 Nb at 3.03 Å", "Ta2": "7 B (4 at 2.39, 2 at 2.43 and 1 at 2.53 Å) and 10 Ta at 2.91 to 3.29 Å", "Nb": "12 B (8 at 2.45 and 4 at 2.50 Å), 4 Ta at 3.03 Å and 4 Nb (2 at 3.14 and 2 at 3.29 Å)", "B1": "2 B at 1.90 Å (112° apart) and 7 Ta (4 at 2.39, 2 at 2.43 and 1 at 2.54 Å)", "B2": "2 B at 1.85 Å (116° apart), 5 Ta (4 at 2.39 and 1 at 2.53 Å) and 2 Nb at 2.50 Å", "B3": "3 B (1 at 1.81 and 2 at 1.85 Å), 2 Ta at 2.36 Å and 4 Nb at 2.45 Å"}, "lowest_mixture_of_other_formulas": [{"formula": "Ta2NbB4", "space_group": "Immm", "share_of_atoms": 0.636, "formation_energy_eV_per_atom": -0.844, "structure_is_from": "OQMD"}, {"formula": "TaB", "space_group": "Cmcm", "share_of_atoms": 0.364, "formation_energy_eV_per_atom": -0.884, "structure_is_from": "the Materials Project"}], "energy_above_that_mixture_meV_per_atom": 0}, "structure": {"cell": {"a": 3.144, "b": 22.674, "c": 3.294}, "sites": [["Ta", "4i", 0, 0.3855, 0], ["Ta", "4j", 0, 0.1944, 0.5], ["Nb", "2a", 0, 0, 0], ["B", "4i", 0, 0.2734, 0], ["B", "4j", 0, 0.0828, 0.5], ["B", "4j", 0, 0.4602, 0.5]], "relaxed_in": "r²SCAN", "before_relaxation": {"source": "a calculated one, made by putting other elements into a structure from the Materials Project or the Crystallography Open Database and relaxing it with the learned potential PET-OMat", "space_group": "Cmmm", "cell": {"a": 3.155, "b": 22.787, "c": 3.304}, "sites": [["Ta", "4i", 0, 0.3854, 0], ["Ta", "4j", 0, 0.1944, 0.5], ["Nb", "2a", 0, 0, 0], ["B", "4i", 0, 0.2729, 0], ["B", "4j", 0, 0.0827, 0.5], ["B", "4j", 0, 0.4603, 0.5]]}}, "notes_on_the_results": {"notes": ["The relaxed crystal is itself among the listed phases, one from OQMD.", "No lower state came from starting with parallel or opposed spins."]}, "run_times": {"relaxation_and_ground_state": ["r²SCAN single point, 3 runs (11 atoms): from 13 s (100 k-points, spin-polarised) to 15 s (480 k-points, light settings) on 4 vCPUs (AMD EPYC), summing to 42 s.", "r²SCAN single point, 8 runs: from 7 s (11 atoms, 432 k-points, spin-polarised, light settings) to 23 s (22 atoms, 240 k-points, spin-polarised, light settings) on 16 vCPUs, summing to 1.8 min.", "r²SCAN relaxation, 2 runs (11 atoms): 10 s (495 k-points, 6 steps) and 18 s (960 k-points, 5 steps) on 16 vCPUs (AMD EPYC).", "r²SCAN single point with band energies (11 atoms, 560 k-points, bands at 429 k-points): 13 s on 16 vCPUs (AMD EPYC).", "r²SCAN single point with density of states (11 atoms, 243 k-points, 1,944-point k-mesh for the density of states): 9 s on 16 vCPUs (AMD EPYC).", "r²SCAN+SOC single point with density of states (11 atoms, 243 k-points, 1,944-point k-mesh for the density of states): 26 s on 16 vCPUs (AMD EPYC).", "Together these used 52 vCPU-minutes."]}}